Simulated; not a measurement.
{"property": "migration barrier, by several methods", "host": "Sc2O3", "host_structure": "bixbyite", "defect": "interstitial H", "charge": 1, "unpaired_electrons": 0, "definition": "The highest point of the lowest path that was found on which the guest can travel without end in at least one direction, counted from the defect's lowest form (a form is a relaxed local minimum), at a fixed charge and spin. As for diffusion in equilibrium, the path needn't pass through that form, though a guest that starts there has to get out of it first. The guest may take a host atom's site while that atom stays beside it (within 3.3 Å for the lowest form, unless the path has a lower one, and about 4.7 Å on the way, or 0.3 Å more in the larger cell). It leaves out the energy to form the defect, and any trapping at others. That path is r²SCAN's, for travel in all three dimensions. A rough first look in r²SCAN tried the charges +1 and −1. This one was taken as the lowest of those over part of the gap. It needn't be the stable one at a given Fermi level.", "in_every_method": "The structures are r²SCAN's, in fixed supercells on the host's r²SCAN lattice, and the other methods' values are at those. A method shares the doubts of those that it builds on. There is no zero-point, thermal or spin–orbit term, and the two functionals have no added dispersion term. The values are for supercells with no spin polarisation, and a state with opposite moments on two parts of the defect can be lower. A charged cell has a uniform background, and no correction, which would nearly cancel in a barrier.", "check_against_measurements": "The only measured barriers of interstitials in oxides were of H, Li and He in TiO₂, SnO₂ and In₂O₃. The methods agreed far better with each other than with those. The search can miss a lower form or path, which no later method would mend, and a measured barrier can include trapping or be along a harder direction.", "methods": [{"method": "r²SCAN", "program": "dft", "how": "Plane-wave PAW DFT, on the host's r²SCAN lattice, with the supercell fixed and all atoms free. Forms were relaxed from many starts and joined by climbing-image elastic bands, in r²SCAN at 420 eV, in 80 sites with one mean-value k-point. The search then went on from its low forms and hops in 320 sites with the Γ point. In all it took 94 relaxations and 68 bands in r²SCAN. r²SCAN's barrier is from single points on the deciding structures, at 520 eV with one mean-value k-point. Those runs were made earlier, and aren't among the times below.", "known_error": "It missed 5 measured barriers in oxides by 0.42 eV on average (at worst 1.16 too low).", "barrier_eV": 0.93}, {"method": "HSE06", "program": "dft", "how": "r²SCAN's value, plus the change from r²SCAN to HSE06 in self-consistent single points, in 80 sites at 520 eV with one mean-value k-point.", "known_error": "It missed 5 measured barriers in oxides by 0.44 eV on average (at worst 1.17 too low).", "barrier_eV": 0.94}, {"method": "RPA+ on r²SCAN's orbitals", "program": "dft", "how": "r²SCAN's value, plus the change from r²SCAN to exact exchange with random-phase correlation and a local short-range correction, evaluated once on r²SCAN's orbitals. That is for the whole cell of 80 sites at 500 eV, without the cores' correlation, at the one k-point (½, ½, 0).", "known_error": "It missed 5 measured barriers in oxides by 0.47 eV on average (at worst 1.16 too low). Another k-point moved its change by up to 0.24 eV in a test with a small gap, and by 0.03 or less in four others.", "barrier_eV": 1.01, "each_run_with_its_scf": ["15.2 minutes on 32 vCPUs, with 20 GiB", "16.4 minutes on 32 vCPUs, with 20 GiB"]}, {"method": "RPA+ on HSE06's orbitals", "program": "dft", "how": "HSE06's value, plus the change from HSE06 to exact exchange with random-phase correlation and a local short-range correction, evaluated once on HSE06's orbitals. That is for the whole cell of 80 sites at 500 eV, without the cores' correlation, at the one k-point (½, ½, 0).", "known_error": "It missed 5 measured barriers in oxides by 0.47 eV on average (at worst 1.16 too low). Other k-points moved its change by up to 0.05 eV in five hops in Si and Ge.", "barrier_eV": 1.01, "each_run_with_its_scf": ["20.9 minutes on 32 vCPUs, with 22 GiB", "21.7 minutes on 32 vCPUs, with 22 GiB"]}, {"method": "CCSD(T) embedded in RPA+", "program": "dft", "how": "The value in RPA+ on HSE06's orbitals, plus the change when coupled cluster with singles, doubles and perturbative triples replaces it for 64 electrons on and around 1 H, 3 O and 5 Sc, in the same cell and at the same k-point. It keeps about 8 to 11 virtual natural orbitals for each occupied one, with an MP2 correction for more. The rest of the crystal stays in RPA+.", "known_error": "It missed 5 measured barriers in oxides by 0.46 eV on average (at worst 1.13 too low). A larger region or more virtual orbitals moved it by up to 0.03 eV in five simple closed-shell hops.", "barrier_eV": 0.98, "each_run_with_its_scf_and_rpa": ["45.0 minutes on 32 vCPUs, with 39 GiB", "47.8 minutes on 32 vCPUs, with 39 GiB"]}], "warnings_in_those_runs": {"correlation_precision": "With these settings, the correlated method runs partly below double precision."}, "structures": {"about": "r²SCAN's places in the smaller cell, in Å, of the atoms near the change, at the minimum and then at the saddle, where like atoms are paired by nearness. The saddle needn't lie beside the minimum, so the arrows needn't show a single hop, and an atom's periodic image may be nearer to the guest than the place that is shown. A star marks CCSD(T)'s region.", "unit_cell_ang": [[9.835, 0.0, 0.0], [0.0, 9.835, 0.0], [0.0, 0.0, 9.835]], "supercell_ang": [[0.0, 9.835, 0.0], [9.835, 0.0, 0.0], [0.0, 0.0, -9.835]], "atoms": ["H* 0.00 0.00 0.00 → -0.46 -0.53 -0.41", "O* -1.78 -0.96 -1.57 → -1.34 -0.78 -1.25", "O* 0.34 -0.69 0.63 → 0.32 -0.77 0.58", "O* 0.43 1.23 -1.08 → 0.48 1.35 -1.14", "Sc* -0.94 -2.32 -0.21 → -0.94 -2.46 -0.08", "Sc* -0.87 0.57 -2.68 → -0.80 0.64 -2.68", "Sc* -3.32 -2.23 -2.32 → -3.41 -2.32 -2.34", "Sc* 2.12 0.27 -0.23 → 2.00 0.27 -0.22", "Sc* -2.97 0.22 -0.20 → -2.94 0.24 -0.15", "O -2.25 -1.29 1.11 → -2.27 -1.32 1.14", "Sc -0.93 -0.10 2.35 → -0.89 -0.12 2.29", "O -1.79 1.39 1.19 → -1.79 1.41 1.20", "O -2.24 1.74 -1.49 → -2.24 1.74 -1.49", "O -4.48 -0.84 -1.14 → -4.37 -0.87 -1.17", "O -2.16 -3.65 -1.15 → -2.19 -3.61 -1.17", "Sc -0.87 2.71 -0.20 → -0.85 2.71 -0.20", "O 0.08 -0.95 -3.74 → 0.07 -0.94 -3.74", "O 0.52 -3.17 -1.48 → 0.52 -3.20 -1.45", "O -2.24 -3.17 -3.83 → -2.24 -3.16 -3.83"]}, "run_times": ["r²SCAN single point, in the DFT code, 2 runs (81 atoms): 10 s each on 16 vCPUs (AMD EPYC).", "HSE06 single point, in the DFT code, 2 runs (81 atoms): 38 to 40 s each on 16 vCPUs (AMD EPYC).", "RPA+ single point on r²SCAN's orbitals, in the DFT code, 2 runs (81 atoms): 914 to 988 s each on 32 vCPUs (AMD EPYC).", "RPA+ single point on HSE06's orbitals, in the DFT code, 2 runs (81 atoms): 1,254 to 1,305 s each on 32 vCPUs (AMD EPYC).", "CCSD(T) within RPA+ single point on HSE06's orbitals, in the DFT code, 2 runs (81 atoms): 2,703 to 2,870 s each on 32 vCPUs (AMD EPYC)."]}